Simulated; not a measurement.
{"fragment": "SiH2(CH3)2", "formula": "SiC2H8", "face": "Cu(111)", "about": "Part of a network of reactions for the thermal atomic layer deposition of Cu on itself. The slab was cut from the crystal at rev-vdW-DF2's lattice (a = 3.608 Å), and is 6.2 Å thick, with its lowest 50% of atoms held. In rev-vdW-DF2's tests of this slab with Cl, CO and an adatom, a finer k-mesh than the energies' moved an energy of adsorption by up to 0.02 eV (1.4%), a wider cell (where the site was the same) by 0.03 eV (2.2%), and more held layers by 0.04 eV (3.0%), where the percentages are of those energies' mean size.", "method": "Plane-wave PAW DFT. rev-vdW-DF2 made the structures and vibrations, from starts that learned potentials proposed, and r²SCAN+rVV10, optB88-vdW and RPBE are single points on those structures. optB88-vdW is close kin to rev-vdW-DF2, so their agreement shows little, and RPBE has no dispersion, so it binds large fragments too weakly. A star marks what is adsorbed. Each fragment is alone in its cell on a clean face, where a film that grows is crowded and rough. Energies are electronic, with no zero-point energy unless they say so. The slab is Cu64, with its lowest 32 atoms held, in a cell of 0.90 nm² by 25 Å, with a dipole correction. Its k-mesh is 2×2 shifted for structures and 4×4 shifted for energies, which are extrapolated from a Gaussian smearing of 0.2 eV. Each energy had a search for lower electronic states. rev-vdW-DF2's also tested for a magnet, and the other methods have spin only where it found one. Free molecules and solids were relaxed in rev-vdW-DF2 too, in cells and meshes of their own, and each method has one cutoff for them and the slab. Atoms count as bonded within 1.22 times the sum of their covalent radii plus 0.1 Å, and hollows of different stacking aren't told apart. Wavenumbers are with the slab held still, so by the reduced mass the stretch of a bond to one of its atoms is too low, by up to about half where that atom is much the lighter.", "search": "The learned potential PET-MAD relaxed 112 starts, which were made by bringing the free molecule down onto the face, and as that could put its centre on the slab, 48 more that were docked. It then tried 64 changes to the lowest. Another learned potential relaxed 144 more starts. DFT relaxed 5 of the proposed structures.", "known_errors": ["Against 9 binding energies of H, O and small molecules on Ru, Rh and Ir, derived from measurements, the mean absolute error was 0.33 eV (29% of the mean size) in rev-vdW-DF2, 0.49 (43%) in r²SCAN+rVV10, 0.33 (29%) in optB88-vdW and 0.29 (25%) in RPBE. In rev-vdW-DF2, all of them were too strong. RPBE's error is mostly that of NH₃ and two alkanes, which it binds too weakly or not at all. In rev-vdW-DF2, 7 differences between them of over 0.2 eV (0.61 on average) were 25% off, and 100% had the right sign. So rev-vdW-DF2 missed our pass mark (0.2 eV and 25%, with differences under 50% off and 85% right in sign). Trends between faces are barely tested. No measured case had a halogen, a precursor or a large ligand, or was on Mo or a compound.", "A random 75 early fragments were searched again, about three times as hard and from another seed. In rev-vdW-DF2 that found a state over 0.1 eV lower (3% of a mean formation energy) in 6 of them, by at most 0.8 eV. The larger ones among them had had about 50 to 65 starts on PET-MAD, where later ones have 112."], "first_starts_that_became_something_else_on_PET-MAD": {"SiH(CH3)2* + H*": 1}, "adsorption_energy_eV": {"reaction": "SiH2(CH3)2(g) → SiH2(CH3)2*", "rev-vdW-DF2": -0.48, "r²SCAN+rVV10": -0.83, "optB88-vdW": -0.42, "RPBE": 0.42, "range": "1.25 eV, 233% of their mean size (0.41 eV without RPBE)", "signs": "differ, but only by RPBE's"}, "formation_energy_eV": {"reaction": "2 CH4(g) + SiH4(g) → SiH2(CH3)2* + 2 H2(g)", "rev-vdW-DF2": -0.01, "r²SCAN+rVV10": -0.33, "optB88-vdW": 0.05, "RPBE": 1.07, "range": "1.40 eV, 384% of their mean size (0.38 eV without RPBE)", "signs": "differ"}, "desorption": {"about": "Whole, by detailed balance with an ideal gas, assuming that every collision sticks with no barrier, on 15 sites a nm². It may react sooner. The adsorbate's atoms vibrate harmonically on a rigid slab, with imaginary modes and those under 50 cm⁻¹ raised to that, which understates the entropy of what is loosely bound.", "°C": [200, 300, 400], "rev-vdW-DF2_zero_point_change_on_adsorbing_eV": -0.04, "free_energy_of_adsorption_at_10_Pa_eV": {"rev-vdW-DF2": [0.64, 0.87, 1.1], "r²SCAN+rVV10": [0.29, 0.52, 0.75], "optB88-vdW": [0.7, 0.93, 1.16]}, "log10_rate_constant_per_s": {"rev-vdW-DF2": [10.8, 11.6, 12.2], "r²SCAN+rVV10": [7.1, 8.6, 9.6], "optB88-vdW": [11.5, 12.2, 12.7], "range": [4.4, 3.6, 3.1]}, "unbound_at_this_structure_or_too_weakly_bound_for_a_rate_in": ["RPBE"]}, "in_rev-vdW-DF2": {"bonded": "Si to 2 Cu; H to 1 Cu (×2)", "bonds_to_the_slab_Å": {"Si5–Cu(s)": [2.52, 2.53], "H6–Cu(s)": [1.64], "H7–Cu(s)": [1.64]}, "own_bonds_Å": {"C1–Si5": 1.88, "Si5–H6": 1.63, "Si5–H7": 1.63, "Si5–C8": 1.88}, "bader_charge_e": 0.03, "bader_charges_e": {"C1": -0.72, "Si5": 2.43, "C8": -0.72}, "work_function_eV": {"clean": 5.02, "with_it": 4.19}, "d_band_centre_of_the_bonded_atoms_when_clean_eV": -2.44, "largest_move_of_a_slab_atom_Å": 0.09, "wavenumbers_cm-1": "49 61 66 77 114 120 128 204 218 480 514 629 687 754 762 783 825 1222 1230 1240 1311 1357 1388 1391 1392 1408 1436 2926 2927 3002 3002 3011 3012", "poses_and_their_eV_above_it_on_the_structures_mesh": [["Si to 2 Cu; H to 1 Cu (×2)", 0.0], ["H to 1 Cu", 0.07]], "structure_Å": "C1 0.00 0.00 3.32; H2 0.43 -0.79 3.96; H3 -0.47 0.76 3.96; H4 -0.79 -0.46 2.70; Si5 1.34 0.78 2.26; H6 0.57 2.10 1.71; H7 2.10 -0.54 1.70; C8 2.68 1.56 3.32; H9 2.25 2.35 3.96; H10 3.47 2.02 2.70; H11 3.15 0.80 3.96; Cu(s) 1.98 -0.32 0.08; Cu(s) 0.70 1.90 0.09"}, "run_times": ["a search for a fragment's poses with the learned potential PET-MAD (75 atoms): 565 s on 16 vCPUs (AMD EPYC).", "relaxations with a learned potential, and not DFT (75 atoms): 17 s on one shared H100.", "rev-vdW-DF2 relaxation of a slab, 6 runs (64 to 75 atoms): 33 to 706 s each on 16 vCPUs (AMD EPYC, Intel Xeon).", "rev-vdW-DF2 single point on a slab, with a search for lower electronic states, 3 runs (64 to 75 atoms): 22 to 424 s each on 16 vCPUs (AMD EPYC, Intel Xeon).", "r²SCAN+rVV10 single point on a slab, with a search for lower electronic states, 2 runs (64 to 75 atoms): 210 to 358 s each on 16 vCPUs (AMD EPYC).", "optB88-vdW single point on a slab, with a search for lower electronic states, 2 runs (64 to 75 atoms): 73 to 97 s each on 16 vCPUs (AMD EPYC, Intel Xeon).", "RPBE single point on a slab, with a search for lower electronic states, 2 runs (64 to 75 atoms): 50 to 98 s each on 16 vCPUs (AMD EPYC).", "rev-vdW-DF2 force constants of an adsorbate by finite differences in the DFT code, 2 runs (75 atoms): 499 to 998 s each on 16 vCPUs (Intel Xeon)."]}